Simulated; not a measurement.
{"formula": "Si2CN4", "space_group": "Aea2", "property": "a dopant's or impurity's charge states, levels and formation energy", "of": {"defect": "Er on C's site"}, "series": ["Guests on C's site in Si2CN4 (Aea2)", "Er on C's site in different crystals"], "results": {"r²SCAN": {"method": {"name": "r²SCAN supercell at one k-point, searched from several starting structures in PBEsol, corrected for its size, and set against HSE06's band edges, with the energies of the states that are stable or nearly so from a larger supercell of 168 atoms, with the 4f electrons of Er held in the core, as many as Er³⁺ has", "program": "VASP 6.6.1 for the supercells and the alignment of the band edges, and our DFT code for the host's permittivities, gap in HSE06 and competing phases, with our own scripts for the search, the relaxations and the size correction", "known_error": "As it's run here, 23 levels of single acceptors were 0.20 eV from measured ones on average, or 48% of their mean depth, and mostly too deep. It gave no value for 1 more, which may be the harder ones. The tests of the method as it's run here weren't blind: the calculation, and our rules for which values count, were refined after results on those cases had been seen, though nothing was fitted to them. With earlier builds and no larger supercell, a blind test missed our pass mark on 15 acceptors, whose depths were 0.20 eV from measured ones on average (75% of the mean depth), and mostly too large. Any level at which the 4f shell of Er gains or loses an electron is missing, and so is any charge that needs one. Formation energies were checked only for 8 interstitial 3d metals in Si, and were 0.43 eV (16%) from measured ones on average, and mostly too low.", "formation_energies": "They are VASP's, all raised by 0.18 eV, which is our DFT code's difference from it on single points at a charge of −1, each with its own elements. That is because VASP's PAW files here are lighter."}, "values": {"host_band_gap_in_HSE06_eV": 5.77, "stable_charges": null, "transition_levels": [{"charges": "+3/+2", "above_valence_band_eV": 1.01, "below_conduction_band_eV": 4.76}, {"charges": "+2/+1", "above_valence_band_eV": 1.68, "below_conduction_band_eV": 4.09}, {"charges": "+1/0", "above_valence_band_eV": 1.72, "below_conduction_band_eV": 4.05}, {"charges": "0/-1", "above_valence_band_eV": 2.83, "below_conduction_band_eV": 2.94}, {"charges": "-1/-2", "above_valence_band_eV": null, "below_conduction_band_eV": null}, {"charges": "-2/-3", "above_valence_band_eV": null, "below_conduction_band_eV": null}], "formation_energy_with_fermi_level_at_valence_band_top_eV": {"+3": 1.23, "+2": 2.24, "+1": 3.92, "0": 5.65, "-1": 8.48, "-2": null, "-3": null}, "formation_energy_with_fermi_level_in_mid_gap_eV": 5.59, "growth_for_these_energies": {"chemical_potentials_from_elements_at_0_K_eV": {"Er": -5.01, "C": 0.0}, "in_equilibrium_with": ["the phases into which the crystal would decompose, in its place", "elemental C", "solid Er₂(CN₂)₃ (structure by analogy)"]}, "unpaired_electrons_outside_4f_shells": {"+3": 0, "+2": 1, "+1": 0, "0": 1, "-1": 0, "-2": 1, "-3": 0}, "capture_of_a_carrier": {"charge_before": 0, "captures": "electron", "zero_phonon_line_eV": 2.94, "relaxation_energy_eV": 1.23, "mean_phonon_energy_meV": null, "huang_rhys_factor": null, "classical_barrier_to_nonradiative_capture_eV": null, "emission_peak_if_radiative_eV": 1.71, "emission_width_at_300_K_eV": null}}, "bader_charges": {"method": "Bader's partition of r²SCAN's density in our DFT code, on VASP's structures and spins, in units of e. They are usually much smaller than formal charges.", "by_the_cell's_charge": {"+3": {"guest": 2.04, "atom_that_it_replaces": 1.94, "nearest_neighbours": [{"element": "C", "count": 1, "mean_charge": 1.81, "in_the_perfect_crystal": 1.94}, {"element": "N", "count": 6, "mean_charge": -1.42, "in_the_perfect_crystal": -1.91}]}, "+2": {"guest": 2.04, "atom_that_it_replaces": 1.94, "nearest_neighbours": [{"element": "N", "count": 6, "mean_charge": -1.62, "in_the_perfect_crystal": -1.91}]}, "+1": {"guest": 1.99, "atom_that_it_replaces": 1.94, "nearest_neighbours": [{"element": "N", "count": 5, "mean_charge": -1.72, "in_the_perfect_crystal": -1.93}]}, "0": {"guest": 1.95, "atom_that_it_replaces": 1.94, "nearest_neighbours": [{"element": "N", "count": 2, "mean_charge": -1.73, "in_the_perfect_crystal": -1.81}]}, "−1": {"guest": 1.99, "atom_that_it_replaces": 1.94, "nearest_neighbours": [{"element": "N", "count": 2, "mean_charge": -2.11, "in_the_perfect_crystal": -1.81}]}, "−2": {"guest": 2.03, "atom_that_it_replaces": 1.94, "nearest_neighbours": [{"element": "N", "count": 2, "mean_charge": -2.14, "in_the_perfect_crystal": -1.81}]}, "−3": {"guest": 2.03, "atom_that_it_replaces": 1.94, "nearest_neighbours": [{"element": "N", "count": 4, "mean_charge": -2.03, "in_the_perfect_crystal": -1.81}]}, "−4": {"guest": 2.02, "atom_that_it_replaces": 1.94, "nearest_neighbours": [{"element": "N", "count": 3, "mean_charge": -2.05, "in_the_perfect_crystal": -1.81}]}}}, "second_code": {"method": "Our DFT code repeated the stable states in r²SCAN as single points on VASP's structures and spins, with its own PAW files and its own energies of the elements. It then searched each for a lower electronic state, with the spin free and the atoms held. The structures, the band edges, any change in a larger supercell and any hydrogen-like estimate are taken from the first calculation, so those aren't checked.", "levels_above_valence_band": {"(+3/+2)": {"VASP_eV": 1.01, "dft_eV": 1.15, "difference_as_percent_of_the_gap": 2.4}, "(+2/+1)": {"VASP_eV": 1.68, "dft_eV": 1.73, "difference_as_percent_of_the_gap": 0.9}, "(+1/0)": {"VASP_eV": 1.72, "dft_eV": 1.68, "difference_as_percent_of_the_gap": -0.8}, "(0/−1)": {"VASP_eV": 2.83, "dft_eV": 2.78, "difference_as_percent_of_the_gap": -0.9}}, "formation_energy_from_the_elements_in_mid_gap": {"VASP_eV": 0.41, "dft_eV": 0.58, "difference_as_percent": 44.2}, "search_by_charge": {"+3": "It found no state more than 0.05 eV lower.", "+2": "It found no state more than 0.05 eV lower.", "+1": "It found no state more than 0.05 eV lower.", "0": "It found no state more than 0.05 eV lower.", "−1": "It found no state more than 0.05 eV lower.", "−2": "It found no state more than 0.05 eV lower.", "−3": "It found no state more than 0.05 eV lower.", "−4": "It found no state more than 0.05 eV lower."}}, "g0w0": {"method": "Our DFT code ran G₀W₀ from r²SCAN, without spin–orbit coupling, on the host's own cell, with a k-mesh of 3×3×3, and on the defect's closed shells, with the supercell's 84 sites and one k-point. A closed shell's quasiparticle gives the level with the atoms held, and our own code corrects that for the cell's size, taking its charge as a point. VASP's energy of the relaxation that follows is added where an electron leaves, and subtracted where one arrives. A level that takes several electrons at once is the mean of its steps. These levels weren't converged in the cell's size or checked against measurements, and a d or f level can depend strongly on the functional from which G₀W₀ starts.", "host's_gap_eV": 7.07, "levels": {"(+3/+2)": {"r²SCAN's_level_as_percent_of_HSE06's_gap": 17, "doubt": "Our DFT code warned of this quasiparticle, or it mixes several of r²SCAN's orbitals.", "G₀W₀'s_level_above_its_valence_band_eV": 1.64, "as_percent_of_its_gap": 23, "steps": [{"from_charge": 3, "to_charge": 2, "G₀W₀'s_level_with_the_atoms_held_eV": 2.98, "r²SCAN's_relaxation_energy_eV": 1.23, "change_in_a_larger_supercell_eV": -0.11}]}, "(+2/+1)": {"r²SCAN's_level_as_percent_of_HSE06's_gap": 29, "G₀W₀'s_level_above_its_valence_band_eV": 2.31, "as_percent_of_its_gap": 33, "steps": [{"from_charge": 1, "to_charge": 2, "G₀W₀'s_level_with_the_atoms_held_eV": 1.25, "r²SCAN's_relaxation_energy_eV": 1.1, "change_in_a_larger_supercell_eV": -0.04}]}, "(+1/0)": {"r²SCAN's_level_as_percent_of_HSE06's_gap": 30, "G₀W₀'s_level_above_its_valence_band_eV": 2.56, "as_percent_of_its_gap": 36, "steps": [{"from_charge": 1, "to_charge": 0, "G₀W₀'s_level_with_the_atoms_held_eV": 5.8, "r²SCAN's_relaxation_energy_eV": 3.27, "change_in_a_larger_supercell_eV": 0.02}]}, "(0/−1)": {"r²SCAN's_level_as_percent_of_HSE06's_gap": 49, "G₀W₀'s_level_above_its_valence_band_eV": 3.28, "as_percent_of_its_gap": 46, "steps": [{"from_charge": -1, "to_charge": 0, "G₀W₀'s_level_with_the_atoms_held_eV": 2.18, "r²SCAN's_relaxation_energy_eV": 1.03, "change_in_a_larger_supercell_eV": 0.07}]}}}}, "HSE06": {"method": {"name": "HSE06 supercell at one k-point, with the atoms relaxed from where r²SCAN left them after a search in PBEsol, and also from where the other hybrid did, and from its own state with a further hole, and corrected for its size, with r²SCAN's changes of energy in a larger supercell of 168 atoms, with the 4f electrons of Er held in the core, as many as Er³⁺ has", "program": "Our DFT code, after the semilocal runs in VASP 6.6.1, with our own scripts for the search, the relaxations and the size correction", "known_error": "As it's run here, 22 levels of single acceptors were 0.12 eV from measured ones on average, or 29% of their mean depth. It gave no value for 2 more, which may be the harder ones. The tests of the method as it's run here weren't blind: the calculation, and our rules for which values count, were refined after results on those cases had been seen, though nothing was fitted to them. Any level at which the 4f shell of Er gains or loses an electron is missing, and so is any charge that needs one."}, "values": {"host_band_gap_eV": 5.78, "stable_charges": null, "transition_levels": [{"charges": "+3/+2", "above_valence_band_eV": 1.17, "below_conduction_band_eV": 4.61}, {"charges": "+2/+1", "above_valence_band_eV": 1.7, "below_conduction_band_eV": 4.08}, {"charges": "+1/0", "above_valence_band_eV": 1.87, "below_conduction_band_eV": 3.91}, {"charges": "0/-1", "above_valence_band_eV": 2.54, "below_conduction_band_eV": 3.24}, {"charges": "-1/-2", "above_valence_band_eV": null, "below_conduction_band_eV": null}, {"charges": "-2/-3", "above_valence_band_eV": null, "below_conduction_band_eV": null}], "capture_of_a_carrier": {"charge_before": 0, "captures": "electron", "zero_phonon_line_eV": 3.24, "relaxation_energy_eV": 1.43, "mean_phonon_energy_meV": null, "huang_rhys_factor": null, "classical_barrier_to_nonradiative_capture_eV": null, "emission_peak_if_radiative_eV": 1.81, "emission_width_at_300_K_eV": null}}}, "DD-RSH-CAM": {"method": {"name": "DD-RSH-CAM supercell at one k-point, with the atoms relaxed from where r²SCAN left them after a search in PBEsol, and also from where the other hybrid did, and from its own state with a further hole, and corrected for its size, with r²SCAN's changes of energy in a larger supercell of 168 atoms, with the 4f electrons of Er held in the core, as many as Er³⁺ has", "program": "Our DFT code, after the semilocal runs in VASP 6.6.1, with our own scripts for the search, the relaxations and the size correction", "known_error": "As it's run here, 20 levels of single acceptors were 0.53 eV from measured ones on average, or 122% of their mean depth, and mostly too deep. We count that as a miss. It gave no value for 4 more, which may be the harder ones. The tests of the method as it's run here weren't blind: the calculation, and our rules for which values count, were refined after results on those cases had been seen, though nothing was fitted to them. Any level at which the 4f shell of Er gains or loses an electron is missing, and so is any charge that needs one."}, "values": {"host_band_gap_eV": 7.46, "stable_charges": null, "transition_levels": [{"charges": "+3/+1", "above_valence_band_eV": 2.24, "below_conduction_band_eV": 5.22}, {"charges": "+1/0", "above_valence_band_eV": 3.03, "below_conduction_band_eV": 4.43}, {"charges": "0/-1", "above_valence_band_eV": 3.74, "below_conduction_band_eV": 3.71}, {"charges": "-1/-2", "above_valence_band_eV": null, "below_conduction_band_eV": null}, {"charges": "-2/-3", "above_valence_band_eV": null, "below_conduction_band_eV": null}], "capture_of_a_carrier": {"charge_before": -1, "captures": "hole", "zero_phonon_line_eV": 3.74, "relaxation_energy_eV": 1.26, "mean_phonon_energy_meV": null, "huang_rhys_factor": null, "classical_barrier_to_nonradiative_capture_eV": null, "emission_peak_if_radiative_eV": 2.49, "emission_width_at_300_K_eV": null}}}}, "agreement": "This defect has no settled list of stable charges in r²SCAN, HSE06 or DD-RSH-CAM, so the functionals aren't compared on those, or on whether it has donor or acceptor levels. Of the levels that can be compared, (+1/0) differs most: r²SCAN, HSE06 and DD-RSH-CAM put it 30%, 32% and 41% of the way up their gaps, and differ by 11% of the gap. Levels that aren't settled in r²SCAN, HSE06 and DD-RSH-CAM are left out of this comparison, and may differ more. These results aren't independent: the hybrids start from r²SCAN's structures and spins, from each other's, or from their own with a further hole, and try no other charge, and r²SCAN takes HSE06's band edges.", "formation_energy_from_the_elements_in_mid_gap": {"about": "The guest comes from its element at 0 K, and any atom that it replaces returns to its own, so no compound limits their chemical potentials. The Fermi level is in the middle of HSE06's gap, and each method has its own lowest charge there. The elements have r²SCAN's structures and magnetic orders in each method, but for weak moments and moves worth under 0.05 eV, and any change that r²SCAN found in a larger supercell is added in each, unless the notes on HSE06 say otherwise. Unless it's noted otherwise, the r²SCAN and rev-vdW-DF2 values are VASP's, shifted by our DFT code's difference from it on single points in r²SCAN. The HSE06 value comes from the same code and supercells as its levels, with no dispersion forces. The rev-vdW-DF2 value comes from single points in VASP on r²SCAN's structures and spins, at each charge within 0.5 eV of the lowest in r²SCAN. HSE06's and rev-vdW-DF2's formation energies haven't been checked against measurements. The 4f electrons of Er are held in the core, in the metal too, which may move all these values alike by some tenths of an eV.", "r²SCAN": {"program": "VASP, shifted towards our DFT code", "charge": -1, "energy_eV": 0.58}, "HSE06": {"no_value": "It isn't settled in this method."}, "rev-vdW-DF2": {"program": "VASP, shifted towards our DFT code", "charge": -1, "energy_eV": 0.43}, "agreement": {"on_the_sign": "they agree", "spread_eV": 0.15, "spread_as_percent_of_the_mean_size": 30}}, "explaining_quantities": {"about": "These are for the first supercell, and the charges that came out stable, except those whose energy is only an estimate. Each functional relaxes from the last one's structure, and stops once it's predicted to gain under 8 meV more (16 in r²SCAN, after its first step), so distances may be a few hundredths of an Å off its own minimum, or still the last one's. One k-point can split bonds that should be equal, by as much as 6% for a soft centre in a narrow gap, and so a splitting of that size doesn't show a real distortion. A guest's move off its site may be false too. Orbitals are Kohn–Sham ones at the supercell's one k-point, which misses the band edges, and count from that functional's own valence-band top with no correction for the cell's charge, so they aren't transition levels. The nearest atoms needn't all be bonded.", "host_band_edges_on_r²SCAN's_structure_with_the_mean_potentials_aligned": {"r²SCAN": {"valence_band_top_eV": 0.0, "conduction_band_bottom_eV": 4.94}, "HSE06": {"valence_band_top_eV": -0.61, "conduction_band_bottom_eV": 5.17}}, "host_static_permittivity_in_r²SCAN_principal_values": [5.0, 5.1, 8.9], "r²SCAN": {"moments_and_shares": "within VASP's atomic spheres", "nearest_atoms_of_the_replaced_atom_Å": {"N": [1.21, 1.21]}, "by_charge": {"+3": {"is_settled": false, "nearest_atoms_Å": {"N": [2.3, 2.37, 2.44, 2.46, 2.47, 2.56], "C": [2.65, 2.84]}, "guest_off_its_site_Å": 2.27, "largest_move_of_a_host_atom_Å": 1.13, "the_cell's_moment_μB": 0, "highest_filled_orbital": {"eV": 0.48, "percent_on_the_guest": 29}, "lowest_empty_orbital": {"eV": 2.41, "percent_on_the_guest": 18}}, "+2": {"is_settled": false, "nearest_atoms_Å": {"N": [2.17, 2.29, 2.42, 2.47, 2.49, 2.5], "C": [2.65]}, "guest_off_its_site_Å": 2.44, "largest_move_of_a_host_atom_Å": 0.87, "the_cell's_moment_μB": 1, "moment_on_the_guest_μB": -0.01, "highest_filled_orbital": {"eV": 0.76, "percent_on_the_guest": 4}, "lowest_empty_orbital": {"eV": 2.39, "percent_on_the_guest": 17}}, "+1": {"is_settled": false, "nearest_atoms_Å": {"N": [2.13, 2.15, 2.47, 2.55, 2.56, 2.6]}, "guest_off_its_site_Å": 2.34, "largest_move_of_a_host_atom_Å": 0.78, "the_cell's_moment_μB": 0, "highest_filled_orbital": {"eV": 1.51, "percent_on_the_guest": 9}, "lowest_empty_orbital": {"eV": 4.18, "percent_on_the_guest": 37}}, "0": {"is_settled": false, "nearest_atoms_Å": {"N": [2.02, 2.02]}, "guest_off_its_site_Å": 1.72, "largest_move_of_a_host_atom_Å": 0.51, "the_cell's_moment_μB": 1, "moment_on_the_guest_μB": -0.08, "highest_filled_orbital": {"eV": 1.22, "percent_on_the_guest": 24}, "lowest_empty_orbital": {"eV": 2.55, "percent_on_the_guest": 6}}, "-1": {"is_settled": false, "nearest_atoms_Å": {"N": [2.0, 2.21, 2.48]}, "guest_off_its_site_Å": 1.87, "largest_move_of_a_host_atom_Å": 1.55, "the_cell's_moment_μB": 0, "highest_filled_orbital": {"eV": 1.43, "percent_on_the_guest": 15}, "lowest_empty_orbital": {"eV": 4.49, "percent_on_the_guest": 23}}, "-2": {"is_settled": false, "nearest_atoms_Å": {"N": [2.02, 2.21, 2.47]}, "guest_off_its_site_Å": 1.84, "largest_move_of_a_host_atom_Å": 1.53, "the_cell's_moment_μB": 1, "moment_on_the_guest_μB": 0.03, "highest_filled_orbital": {"eV": 1.92, "percent_on_the_guest": 11}, "lowest_empty_orbital": {"eV": 4.05, "percent_on_the_guest": 12}}, "-3": {"is_settled": false, "nearest_atoms_Å": {"N": [2.05, 2.25, 2.36, 2.36]}, "guest_off_its_site_Å": 1.82, "largest_move_of_a_host_atom_Å": 1.54, "the_cell's_moment_μB": 0, "highest_filled_orbital": {"eV": 3.08, "percent_on_the_guest": 12}, "lowest_empty_orbital": {"eV": 4.9, "percent_on_the_guest": 10}}, "-4": {"is_settled": false, "nearest_atoms_Å": {"N": [2.05, 2.19, 2.46]}, "guest_off_its_site_Å": 1.9, "largest_move_of_a_host_atom_Å": 1.41, "the_cell's_moment_μB": 1, "moment_on_the_guest_μB": 0.03, "highest_filled_orbital": {"eV": 2.08, "percent_on_the_guest": 8}, "lowest_empty_orbital": {"eV": 4.18, "percent_on_the_guest": 8}}}}, "HSE06": {"moments_and_shares": "Hirshfeld's and Voronoi's, in our DFT code", "nearest_atoms_of_the_replaced_atom_Å": {"N": [1.2, 1.2]}, "by_charge": {"+3": {"is_settled": false, "nearest_atoms_Å": {"N": [2.31, 2.4, 2.45, 2.47, 2.47, 2.55], "C": [2.65, 2.84]}, "guest_off_its_site_Å": 2.28, "largest_move_of_a_host_atom_Å": 1.12, "the_cell's_moment_μB": 0, "highest_filled_orbital": {"eV": 0.78, "percent_on_the_guest": 14}, "lowest_empty_orbital": {"eV": 3.56, "percent_on_the_guest": 16}}, "+2": {"is_settled": false, "nearest_atoms_Å": {"N": [2.19, 2.31, 2.44, 2.48, 2.49, 2.5], "C": [2.65, 2.73]}, "guest_off_its_site_Å": 2.45, "largest_move_of_a_host_atom_Å": 0.85, "the_cell's_moment_μB": 1, "moment_on_the_guest_μB": 0.03, "highest_filled_orbital": {"eV": 0.79, "percent_on_the_guest": 2}, "lowest_empty_orbital": {"eV": 3.45, "percent_on_the_guest": 10}}, "+1": {"is_settled": false, "nearest_atoms_Å": {"N": [2.15, 2.17, 2.47, 2.54, 2.55, 2.6], "C": [2.68]}, "guest_off_its_site_Å": 2.34, "largest_move_of_a_host_atom_Å": 0.77, "the_cell's_moment_μB": 0, "highest_filled_orbital": {"eV": 1.59, "percent_on_the_guest": 4}, "lowest_empty_orbital": {"eV": 5.12, "percent_on_the_guest": 21}}, "0": {"is_settled": false, "nearest_atoms_Å": {"N": [2.04, 2.04]}, "guest_off_its_site_Å": 1.72, "largest_move_of_a_host_atom_Å": 0.51, "the_cell's_moment_μB": 1, "moment_on_the_guest_μB": -0.03, "highest_filled_orbital": {"eV": 1.53, "percent_on_the_guest": 10}, "lowest_empty_orbital": {"eV": 3.45, "percent_on_the_guest": 2}}, "-1": {"is_settled": false, "nearest_atoms_Å": {"N": [1.99, 2.23]}, "guest_off_its_site_Å": 1.83, "largest_move_of_a_host_atom_Å": 1.54, "the_cell's_moment_μB": 0, "highest_filled_orbital": {"eV": 1.33, "percent_on_the_guest": 4}, "lowest_empty_orbital": {"eV": 5.44, "percent_on_the_guest": 11}}, "-2": {"is_settled": false, "nearest_atoms_Å": {"N": [2.03, 2.23, 2.48]}, "guest_off_its_site_Å": 1.81, "largest_move_of_a_host_atom_Å": 1.54, "the_cell's_moment_μB": 1, "moment_on_the_guest_μB": 0.04, "highest_filled_orbital": {"eV": 1.94, "percent_on_the_guest": 3}, "lowest_empty_orbital": {"eV": 4.88, "percent_on_the_guest": 4}}, "-3": {"is_settled": false, "nearest_atoms_Å": {"N": [2.06, 2.26, 2.38, 2.38]}, "guest_off_its_site_Å": 1.8, "largest_move_of_a_host_atom_Å": 1.54, "the_cell's_moment_μB": 0, "highest_filled_orbital": {"eV": 3.15, "percent_on_the_guest": 3}, "lowest_empty_orbital": {"eV": 5.78, "percent_on_the_guest": 4}}, "-4": {"is_settled": false, "nearest_atoms_Å": {"N": [2.06, 2.19, 2.46]}, "guest_off_its_site_Å": 1.86, "largest_move_of_a_host_atom_Å": 1.26, "the_cell's_moment_μB": 1, "moment_on_the_guest_μB": 0.04, "highest_filled_orbital": {"eV": 2.21, "percent_on_the_guest": 3}, "lowest_empty_orbital": {"eV": 5.05, "percent_on_the_guest": 3}}}}, "DD-RSH-CAM": {"moments_and_shares": "Hirshfeld's and Voronoi's, in our DFT code", "nearest_atoms_of_the_replaced_atom_Å": {"N": [1.19, 1.19]}, "by_charge": {"+3": {"is_settled": false, "nearest_atoms_Å": {"N": [2.21, 2.35, 2.45, 2.52, 2.59, 2.67], "C": [2.62]}, "guest_off_its_site_Å": 2.17, "largest_move_of_a_host_atom_Å": 1.23, "the_cell's_moment_μB": 0, "highest_filled_orbital": {"eV": 1.42, "percent_on_the_guest": 15}, "lowest_empty_orbital": {"eV": 5.79, "percent_on_the_guest": 27}}, "+1": {"is_settled": false, "nearest_atoms_Å": {"N": [2.12, 2.14, 2.55, 2.57]}, "guest_off_its_site_Å": 1.85, "largest_move_of_a_host_atom_Å": 0.51, "the_cell's_moment_μB": 0, "highest_filled_orbital": {"eV": 0.21, "percent_on_the_guest": 4}, "lowest_empty_orbital": {"eV": 5.11, "percent_on_the_guest": 11}}, "0": {"is_settled": false, "nearest_atoms_Å": {"N": [1.96, 2.14]}, "guest_off_its_site_Å": 1.71, "largest_move_of_a_host_atom_Å": 0.58, "the_cell's_moment_μB": 1, "moment_on_the_guest_μB": 0.0, "highest_filled_orbital": {"eV": 1.58, "percent_on_the_guest": 7}, "lowest_empty_orbital": {"eV": 5.7, "percent_on_the_guest": 6}}, "-1": {"is_settled": false, "nearest_atoms_Å": {"N": [1.99, 2.23]}, "guest_off_its_site_Å": 1.77, "largest_move_of_a_host_atom_Å": 1.51, "the_cell's_moment_μB": 0, "highest_filled_orbital": {"eV": 1.45, "percent_on_the_guest": 5}, "lowest_empty_orbital": {"eV": 7.18, "percent_on_the_guest": 9}}, "-2": {"is_settled": false, "nearest_atoms_Å": {"N": [2.02, 2.24, 2.5]}, "guest_off_its_site_Å": 1.75, "largest_move_of_a_host_atom_Å": 1.5, "the_cell's_moment_μB": 1, "moment_on_the_guest_μB": 0.03, "highest_filled_orbital": {"eV": 1.88, "percent_on_the_guest": 3}, "lowest_empty_orbital": {"eV": 6.63, "percent_on_the_guest": 5}}, "-3": {"is_settled": false, "nearest_atoms_Å": {"N": [2.07, 2.26, 2.38, 2.39]}, "guest_off_its_site_Å": 1.75, "largest_move_of_a_host_atom_Å": 1.51, "the_cell's_moment_μB": 0, "highest_filled_orbital": {"eV": 3.25, "percent_on_the_guest": 3}, "lowest_empty_orbital": {"eV": 7.42, "percent_on_the_guest": 4}}, "-4": {"is_settled": false, "nearest_atoms_Å": {"N": [2.06, 2.19, 2.47]}, "guest_off_its_site_Å": 1.83, "largest_move_of_a_host_atom_Å": 1.28, "the_cell's_moment_μB": 1, "moment_on_the_guest_μB": 0.03, "highest_filled_orbital": {"eV": 2.21, "percent_on_the_guest": 3}, "lowest_empty_orbital": {"eV": 6.83, "percent_on_the_guest": 3}}, "-5": {"is_settled": false, "nearest_atoms_Å": {"N": [2.07, 2.22, 2.54, 2.56]}, "guest_off_its_site_Å": 1.83, "largest_move_of_a_host_atom_Å": 1.29, "the_cell's_moment_μB": 0, "highest_filled_orbital": {"eV": 3.36, "percent_on_the_guest": 2}, "lowest_empty_orbital": {"eV": 7.13, "percent_on_the_guest": 1}}}}}, "structure": {"host": {"relaxed_in": "r²SCAN", "relaxed_by": "our DFT code", "cell": {"a": 5.467, "b": 13.926, "c": 4.85}, "sites": [["Si", "8b", 0.097, 0.2023, 0], ["C", "4a", 0, 0, 0.0491], ["N", "8b", 0.0282, 0.0856, 0.0553], ["N", "8b", 0.1257, 0.228, 0.6543]], "starting_structure": "a calculated one from the Materials Project"}, "defect_in_r²SCAN": {"supercell_vectors_Å": [[10.935, 0.0, 0.0], [5.467, -6.963, -7.274], [5.467, 6.963, -7.274]], "the_16_nearest_atoms_from_the_guest_by_charge_Å": {"+3, not settled": [["N", 0.0, -1.55, 1.71], ["N", 2.34, 0.29, -0.21], ["N", -2.37, 0.51, -0.23], ["N", 0.26, 0.45, -2.4], ["N", 0.8, 2.33, 0.18], ["N", 0.25, -0.64, 2.47], ["C", -2.53, -0.72, -0.32], ["C", 0.16, -0.74, -2.74], ["Si", 0.74, 2.14, 1.91], ["C", 2.9, -0.83, -0.26], ["N", -2.36, -1.9, -0.32], ["Si", 2.4, 2.01, -0.55], ["N", 0.02, -1.92, -2.84], ["Si", -0.35, 3.49, -0.55], ["N", -1.85, 3.12, 0.22], ["Si", 0.73, 2.07, -2.94]], "+2, not settled": [["N", -0.09, 1.19, 1.81], ["N", -0.29, -0.08, 2.27], ["N", -2.39, -0.36, -0.15], ["N", 2.39, -0.61, -0.06], ["N", -0.79, -2.32, 0.41], ["N", -0.32, -0.57, -2.41], ["C", 2.58, 0.61, -0.15], ["C", -0.19, 0.63, -2.65], ["Si", -0.69, -1.84, 2.16], ["C", -2.95, 0.74, -0.11], ["N", 2.46, 1.8, -0.2], ["N", -0.02, 1.81, -2.61], ["Si", -2.39, -2.1, -0.34], ["Si", 0.3, -3.55, -0.3], ["Si", -0.78, -2.22, -2.76], ["N", 0.42, 3.58, 0.41]], "+1, not settled": [["N", -0.16, 1.19, 1.76], ["N", -0.16, -0.24, 2.13], ["N", -2.42, -0.46, -0.25], ["N", 2.45, -0.68, -0.17], ["N", -0.78, -2.41, 0.33], ["N", -0.3, -0.66, -2.49], ["C", 2.62, 0.54, -0.27], ["C", -0.17, 0.53, -2.72], ["Si", -0.66, -1.87, 2.09], ["C", -2.96, 0.65, -0.2], ["N", 2.55, 1.73, -0.33], ["N", 0.0, 1.72, -2.69], ["Si", -2.36, -2.19, -0.42], ["N", 0.43, 3.48, 0.32], ["Si", 0.24, 2.89, 2.0], ["Si", 0.31, -3.62, -0.38]], "0, not settled": [["N", 0.25, -1.38, -1.45], ["N", -0.26, 1.38, -1.46], ["N", 2.21, 1.09, 0.65], ["N", -2.21, -1.1, 0.66], ["C", -2.75, 0.0, 0.71], ["C", 2.75, -0.01, 0.7], ["C", 0.01, -0.01, 3.05], ["N", 0.08, 1.19, 3.0], ["N", -0.07, -1.22, 3.01], ["N", -3.12, 1.13, 0.8], ["Si", 0.44, 2.8, -1.93], ["Si", -0.44, -2.81, -1.93], ["N", 3.14, -1.14, 0.79], ["N", 0.66, 3.24, 1.21], ["N", -0.66, -3.25, 1.21], ["Si", 2.15, 2.82, 0.43]], "-1, not settled": [["N", -1.83, -0.76, -0.21], ["N", -0.35, 2.12, 0.54], ["N", 1.03, -0.72, 2.14], ["N", 1.02, -0.74, -2.33], ["C", 0.92, 0.43, 2.62], ["C", 1.01, 0.46, -2.6], ["N", 1.54, -2.61, 0.35], ["N", 0.94, 1.65, -2.67], ["Si", -2.34, -2.3, -0.41], ["N", 0.74, 1.58, 2.89], ["Si", 1.45, -2.37, 2.07], ["N", 3.46, -0.76, -0.12], ["Si", -1.0, 3.48, -0.27], ["N", -1.18, -3.45, 0.35], ["Si", 0.28, 3.17, 1.86], ["C", 3.68, 0.43, -0.14]], "-2, not settled": [["N", -1.82, -0.87, 0.02], ["N", -0.4, 2.0, 0.86], ["N", 1.1, -0.9, -2.03], ["N", 0.67, 1.39, -2.02], ["N", 1.05, -0.84, 2.29], ["C", 1.02, 0.28, -2.58], ["C", 0.93, 0.29, 2.81], ["N", 1.59, -2.87, 0.66], ["Si", -2.32, -2.41, -0.1], ["Si", -1.0, 3.38, 0.06], ["N", 0.75, 1.42, 3.14], ["C", 3.69, 0.21, 0.17], ["Si", 0.27, 3.01, 2.16], ["N", 3.58, -0.99, 0.2], ["Si", 1.45, -2.51, 2.35], ["Si", 1.43, -2.51, -2.48]], "-3, not settled": [["N", -1.83, -0.91, 0.13], ["N", -0.38, 1.97, 1.02], ["N", 0.64, 1.3, -1.86], ["N", 1.12, -0.91, -1.87], ["N", 1.1, -0.92, 2.46], ["C", 1.07, 0.24, -2.63], ["C", 0.98, 0.22, 2.94], ["Si", -2.29, -2.45, 0.04], ["N", 1.64, -2.96, 0.82], ["Si", -0.98, 3.33, 0.19], ["N", 0.82, 1.36, 3.27], ["Si", 1.45, -2.49, -2.32], ["Si", 0.45, 2.91, -2.29], ["C", 3.73, 0.14, 0.32], ["Si", 0.29, 2.95, 2.32], ["N", 3.62, -1.06, 0.36]], "-4, not settled": [["N", -1.81, -0.94, -0.2], ["N", -0.63, 2.02, 0.55], ["N", 0.73, -0.81, 2.21], ["N", 1.09, -0.9, -2.24], ["N", 0.7, 1.42, -2.26], ["C", 0.22, 0.26, 2.95], ["C", 0.97, 0.27, -2.8], ["N", 0.6, 1.45, 2.69], ["N", 1.49, -2.75, 0.4], ["Si", -2.37, -2.45, -0.37], ["Si", 1.29, -2.39, 2.12], ["Si", 0.16, 2.93, 1.89], ["Si", -1.09, 3.42, -0.25], ["C", 3.65, 0.2, -0.15], ["N", 3.57, -1.0, -0.23], ["Si", 0.32, -3.82, -0.34]]}}}, "notes": {"on all the methods": ["Charges from +3 to −5 were calculated, in a supercell of 84 atoms whose images lie 10.9 Å apart. There, at one mean-value k-point, away from Γ, VASP relaxed 169 defect structures with PBEsol, and then, with r²SCAN, the best at each charge that the defect held. A relaxation stops, often at its first step in the second functional, once it is predicted to gain under 4 meV more in the first or 8 meV in the second (16 after its first step), and that gain is counted. One that runs out of steps may have up to 50 meV left. The size correction (after Kumagai and Oba) uses a static permittivity of 5.0 to 8.9 by axis. Of the structures in PBEsol, 96 began from random distortions, at charges of +3, +2, +1, 0, −1, −2, −3 and −4, and six of these came to no usable end. Where PBEsol left other forms near the best there, the lowest few were relaxed in r²SCAN too. Last, 14 in PBEsol began from the best structure of a nearby charge, which led to a lower state at a charge of −4. That stage, with its finds carried to nearby charges, lowered the first supercell's own state by 0.09 eV at +3, 0.51 eV at −1, 1.19 eV at −2, 0.28 eV at −3, 0.63 eV at −4 and 0.88 eV at −5. Since the first supercell's size can decide between close structures, one more of them, at a charge of +3, was relaxed in r²SCAN in a larger one too. No clearly lower state came of that.", "This Er has no valence electron left to give once the defect's charge is −1, so at +1 the further holes are on the host's atoms.", "Only the nearest neighbours are listed, so longer bonds may be left out.", "Every value leaves out spin–orbit coupling, which in r²SCAN hardly changes the host's gap.", "The host was relaxed with its symmetry kept. On a coarser k-mesh that both codes took, VASP's gap with the supercell's PAW files differs from our DFT code's in HSE06 by +0.001 eV (+0.0%), and in DD-RSH-CAM by +0.026 eV (+0.4%).", "DD-RSH-CAM's share of exact exchange comes from the electronic permittivity in r²SCAN, and wasn't made self-consistent. Fitted to the screening in the random-phase approximation on r²SCAN's bands, its inverse range is 1.31 Å⁻¹.", "The search can still miss a lower structure. In 91 settled defects of a random sample, twelve further random starting structures at each charge that they held lowered the least energy at some Fermi level by over 0.1 eV in 11, in r²SCAN's first supercell. The median of those falls was 0.4 eV (17% of the gap), and the largest 1.9 eV. Counting unstable charges too, 27 of 424 states fell by over 0.1 eV. This record's values include no such further random structures.", "At a charge of +3 and −3, the search's last stage replaced its earlier state, for a gain of under 0.5 eV. That earlier state could still be the lower in a larger supercell or a hybrid.", "To scale any error here, 0.1 eV is 1.7% of this crystal's gap in HSE06. The tests and other runs of ours that the methods' notes cite mostly used earlier builds of the programs."], "on r²SCAN": ["Aligned by the mean electrostatic potential, HSE06's valence-band top lies 0.61 eV below r²SCAN's, and its conduction-band bottom 0.23 eV above r²SCAN's, whose gap is 4.94 eV with the supercell's settings. Unless it is said below, a deep level stays put while those edges move, so its depth changes by that edge's shift.", "With r²SCAN, VASP also relaxed the states that are stable or nearly so in a larger supercell, of 168 atoms whose images lie 13.9 Å apart, and corrected them likewise. That changed their energies by +0.13 eV at +3, +0.02 eV at +2, −0.01 eV at +1, +0.01 eV at 0, +0.03 eV at 0 with the hole trapped, +0.08 eV at −1, +0.03 eV at −2, −0.03 eV at −3 and −0.14 eV at −4. The results include those changes, while the structures and the relaxation that follows a capture are the first cell's. Any other charge takes the change of the nearest one that was repeated without a trapped carrier. Counting from the valence-band top, the first cell alone gave (+3/+2) at 1.12 eV; (+2/0) at 1.71 eV; (0/−1) at 2.76 eV; (−1/−2) at 4.39 eV; (−2/−3) at 5.28 eV. Not all of that is settled. A still larger cell might move (+3/+2) and (−3/−4) by up to as much again, either way.", "At a charge of −1, it has 2 N at 2.00 to 2.21 Å, where C had 2 N at 1.20 Å, and lies 1.9 Å off the site, and one N atom has moved 1.5 Å away from the defect's site. At a charge of 0, with one unpaired electron and 79% of the atoms' spin on two N, it has 2 N at 2.02 Å, where C had 2 N at 1.20 Å, and lies 1.7 Å off the site. At a charge of −2, with one unpaired electron and 58% of the atoms' spin on one C, it has 2 N at 2.02 to 2.21 Å, where C had 2 N at 1.20 Å, and lies 1.8 Å off the site, and one N atom has moved 1.5 Å away from the defect's site. At a charge of +1, it has 5 N at 2.13 to 2.56 Å, where C had 2 N at 1.20 Å, and lies 2.3 Å off the site, and one N atom has moved 0.8 Å off its site, and two N have formed a bond of 1.48 Å. At a charge of −3, it has 4 N at 2.05 to 2.36 Å, where C had 2 N at 1.20 Å, and lies 1.8 Å off the site, and one N atom has moved 1.5 Å away from the defect's site.", "At a charge of −5 it or the atoms near it can rearrange, but the best such structure that was found misses being stable by 0.58 eV where it comes nearest: it has 4 N at 2.07 to 2.52 Å, where C had 2 N at 1.20 Å, and lies 1.9 Å off the site, and one N atom has moved 1.4 Å away from the defect's site.", "By these energies the crystal can't form from N₂ at 1000 K and 1 bar (−1.03 eV for N), so, of the growths that its competing phases allow, the one that needs the least of that gas is taken, whether or not it is the best. These energies put the crystal 82 meV per atom above its competing phases of other formulas, so it is taken as level with them, which narrows the chemical potentials' range or fixes them.", "At a charge of 0 the defect can capture an electron from the conduction-band bottom, which frees 2.94 eV. The atoms then rearrange, by 23.2 amu^½ Å in mass-weighted distance, and give 1.23 eV to phonons, so the emission peaks at 1.71 eV. Of that relaxation, 0.36 eV is the correction for the cell's size, mostly for the ions' polarisation beyond it. The motion and its forces are only those within the cell. An atom moves by 1.5 Å or more, even to the nearest copy of the final structure. Any error in HSE06's gap passes into these energies. So this capture's relaxation probably includes a step from one well to another, which one pair of parabolas doesn't describe, and no phonon energy, Huang–Rhys factor, barrier or width is given. This isn't the light of a transition within Er's own d or f shells, which wasn't calculated. The electron is taken from its band's edge, though by this method it first traps itself in this crystal, by 1.38 eV, which would lower the zero-phonon line by as much. In our tests of an earlier version of this method in GaN, emission peaks were 0.15 to 0.9 eV too low, or 4 to 26% of its gap.", "The 4f electrons of Er are held in the core, so any band edge, level or trapping that they would bring is left out. At a charge of −3 the search's last stage found a form 1.1 eV lower in PBEsol. It isn't counted, since it moved atoms too far out for this cell, may have distorted the crystal as a whole, or didn't settle in r²SCAN, so such a state isn't ruled out, and the energy and levels at that charge may be off by as much.", "At a charge of −4 the last electron lies on the host, is repelled by the defect, and is bound by less than the conduction-band bottom moves from r²SCAN to HSE06, so that charge isn't counted. At a charge of −3 a lower form was found that couldn't be counted, so its energy and levels aren't settled. A form at a charge of −3, which couldn't be counted, may leave −2 unstable, so the energy and levels at −2 aren't settled. Whether a charge more negative than −3 is stable isn't known, since that turns on an energy that this method can't give.", "These numbers aren't settled, and are only for information. The charges that came out stable are +3, +2, +1, 0, −1, −2, −3 and −4. With the Fermi level at the valence-band top, the formation energy came out at 12.82 eV at a charge of −2, 18.04 eV at −3, 23.70 eV at −4 and 30.06 eV at −5. Counted from the valence-band top, the runs put the level (−1/−2) at 4.34 eV, the level (−2/−3) at 5.22 eV and the level (−3/−4) at 5.67 eV.", "No growth is in equilibrium with so unstable a crystal. ", "The supercell's shape and volume were held, and the strain around this Er reaches its images, so the formation energies may be too high or too low.", "The size correction reaches 2.8 eV in the first supercell, so the energy at a charge of +3 and −3 is less sure. The charge +1 is stable by only 0.02 eV, which is within this method's error, so it may not be stable at all. Its structure at a charge of +3 and +2 isn't described here, and may differ by bonds that are broken or made. HSE06 often makes so wide a gap too narrow, by a few tenths of an eV or, in the widest, by over 2 eV, so levels may lie further from one edge or both than is given, and one just inside the true gap may be missed. The edges' error also passes into the formation energies of charged states, and of those with a shallow or localised carrier.", "The chemical potentials rest on energies at 0 K in r²SCAN, by our DFT code, of the elements, the host and any competing phases, each relaxed within its symmetry and searched for lower magnetic states in small cells. Those phases were picked from lists of known and predicted crystals by earlier calculations and learned potentials' estimates, so one may have been missed. Unmeasured cells that seem to be only the host with a little of the guest weren't counted.", "The formation energy depends only on the difference between the two chemical potentials, and other pairs may give the same.", "The potentials depend on a compound of which our lists have no measured structure. If it isn't really so stable, the defect would usually cost less.", "In our DFT code's runs too the 4f electrons of Er were held in the core, which can put a potential that is counted from the metal some tenths of an eV off.", "At a charge of +1 it has moved so far that it is really an interstitial beside a vacancy.", "This Er has its usual valence at a charge of −1, so at −3 and −4 the last electrons may be trapped on the host's atoms beside it."], "on HSE06": ["Our DFT code then relaxed the perfect cell and 15 of the defect's structures in HSE06, on the same lattice. The perfect cell's atoms moved by up to 0.01 Å, which gained 0.07 eV, and the defect's structures were given the same moves beforehand. The valence-band top and the gap of 5.78 eV are HSE06's by our DFT code for the crystal's own cell, whose atoms were relaxed likewise, but on a k-mesh and with its symmetry kept. That widened the gap by 0.01 eV.", "The study in r²SCAN has these doubts. At a charge of −4 the last electron lies on the host, is repelled by the defect, and is bound by less than the conduction-band bottom moves from r²SCAN to HSE06, so that charge isn't counted. At a charge of −3 a lower form was found that couldn't be counted, so its energy and levels aren't settled. A form at a charge of −3, which couldn't be counted, may leave −2 unstable, so the energy and levels at −2 aren't settled. Whether a charge more negative than −3 is stable isn't known, since that turns on an energy that this method can't give. But for a further hole, the hybrid started only from its structures and what those became in the other hybrid, so a level beside a charge of −2 and −3 isn't settled here either.", "A charge of −4 isn't counted, since in r²SCAN the last carrier at −4 lies on the host, and is repelled by the defect.", "At each structure's end our DFT code searched for a lower electronic state, with the net spin free. The atoms were held in that search, so it can miss a state that is lower only once they have moved. For the states that count it found none more than 0.03 eV lower.", "At a charge of +3 the defect was also relaxed from the structure and spin that it first had in DD-RSH-CAM, which gave no clearly lower state that it holds tightly. At a charge of 0 the defect was also relaxed from the structure and spin that it first had in DD-RSH-CAM, which gave no clearly lower state that it holds tightly. At a charge of −4 the defect was also relaxed from the structure and spin that it first had in DD-RSH-CAM, which gave the state that counts, whose gain on relaxing is from there. At a charge of −5 the defect was also relaxed from the structure and spin that it first had in DD-RSH-CAM, which gave the state that counts, whose gain on relaxing is from there. At a charge of +1 the defect was also relaxed from this hybrid's state at a charge of 0, with a further hole put on another N nearby, which gave no clearly lower state with that hole trapped.", "With r²SCAN, VASP also relaxed the states that are stable or nearly so in a larger supercell, of 168 atoms whose images lie 13.9 Å apart, and corrected them likewise. That changed their energies by +0.13 eV at +3, +0.02 eV at +2, −0.01 eV at +1, +0.01 eV at 0, +0.08 eV at −1, +0.03 eV at −2, −0.03 eV at −3 and −0.14 eV at −4. HSE06 wasn't run in that cell, and its energies at those charges are given the same changes. A still larger cell might move a level by up to as much again, either way. Any other charge takes the change of the nearest one that was repeated without a trapped carrier. Where its own hole is spread and not trapped, that state takes the change of the one without it.", "As the Fermi level rises through the gap, the defect's charge seems to go from +3 to +2, then +1, then 0, then −1, then −2, then −3, then −4. (+3/+2) lies 1.17 eV above the valence-band top and 4.61 eV below the conduction-band bottom. (+2/+1) lies 1.70 eV above the valence-band top and 4.08 eV below the conduction-band bottom. (+1/0) lies 1.87 eV above the valence-band top and 3.91 eV below the conduction-band bottom. (0/−1) lies 2.54 eV above the valence-band top and 3.24 eV below the conduction-band bottom. (−1/−2) isn't settled, and came out 4.44 eV above the valence-band top and 1.34 eV below the conduction-band bottom. (−2/−3) isn't settled, and came out 5.15 eV above the valence-band top and 0.63 eV below the conduction-band bottom. (−3/−4) isn't settled, and came out 5.68 eV above the valence-band top and 0.11 eV below the conduction-band bottom.", "Counting from the valence-band top, the study from r²SCAN's energies, in HSE06's gap of 5.77 eV on r²SCAN's structure, has (+3/+2) at 1.01 eV; (+2/+1) at 1.68 eV; (+1/0) at 1.72 eV; (0/−1) at 2.83 eV; (−1/−2) at 4.34 eV; (−2/−3) at 5.22 eV; (−3/−4) at 5.67 eV. Not all of that study's levels are settled.", "At a charge of −1, it has 2 N at 1.99 to 2.23 Å, where C had 2 N at 1.20 Å, and lies 1.8 Å off the site, and one N atom has moved 1.5 Å away from the defect's site. At a charge of 0, with one unpaired electron and 79% of the atoms' spin on two N, it has 2 N at 2.04 Å, where C had 2 N at 1.20 Å, and lies 1.7 Å off the site. At a charge of −2, with one unpaired electron and 55% of the atoms' spin on one C, it has 3 N at 2.03 to 2.48 Å, where C had 2 N at 1.20 Å, and lies 1.8 Å off the site, and one N atom has moved 1.5 Å away from the defect's site. At a charge of +1, it has 6 N at 2.15 to 2.60 Å, where C had 2 N at 1.20 Å, and lies 2.3 Å off the site, and one N atom has moved 0.8 Å off its site, and two N have formed a bond of 1.48 Å. At a charge of −3, it has 4 N at 2.06 to 2.38 Å, where C had 2 N at 1.20 Å, and lies 1.8 Å off the site, and one N atom has moved 1.5 Å away from the defect's site.", "At a charge of −5 it can rearrange, but the best such structure that was found misses being stable by 0.54 eV where it comes nearest: it has 3 N at 2.08 to 2.53 Å, where C had 2 N at 1.20 Å, and lies 1.9 Å off the site, and one N atom has moved 1.3 Å away from the defect's site.", "The defect's own relaxation in HSE06 gained 0.03 eV at +3, 0.02 eV at +2, 0.02 eV at +1, 0.03 eV at 0, 0.04 eV at −1, 0.05 eV at −2, 0.04 eV at −3, 0.11 eV at −4 and 0.12 eV at −5.", "At a charge of 0 the defect can capture an electron from the conduction-band bottom, which frees 3.24 eV. The atoms then rearrange, by 23.4 amu^½ Å in mass-weighted distance, and give 1.43 eV to phonons, so the emission peaks at 1.81 eV. Of that relaxation, 0.37 eV is the correction for the cell's size, mostly for the ions' polarisation beyond it. The motion and its forces are only those within the cell. An atom moves by 1.5 Å or more, even to the nearest copy of the final structure. Any error in HSE06's gap passes into these energies. So this capture's relaxation probably includes a step from one well to another, which one pair of parabolas doesn't describe, and no phonon energy, Huang–Rhys factor, barrier or width is given. This isn't the light of a transition within Er's own d or f shells, which wasn't calculated. This hybrid's light, as it's calculated here, wasn't checked against measurement.", "The 4f electrons of Er are held in the core, so any band edge, level or trapping that they would bring is left out. At a charge of −3 the search's last stage found a form 1.1 eV lower in PBEsol. It isn't counted, since it moved atoms too far out for this cell, may have distorted the crystal as a whole, or didn't settle in r²SCAN, so such a state isn't ruled out, and the energy and levels at that charge may be off by as much. That near the conduction-band bottom, and at so high a charge, (−3/−4) may not lie in the gap at all, given the error of the correction for the cell's size.", "The charge +1 is stable by only 0.09 eV, which is within this method's error, so it may not be stable at all. HSE06 often makes so wide a gap too narrow, by a few tenths of an eV or, in the widest, by over 2 eV, so levels may lie further from one edge or both than is given, and one just inside the true gap may be missed.", "The search can miss holes that are trapped on separate anions, and the hybrid was given a further start for them only where its notes say so, on one choice of atoms. So a state with several holes may lie lower than any here, by some tenths of an eV or more, which would move or add levels on the valence band's side.", "At a charge of +1 it has moved so far that it is really an interstitial beside a vacancy.", "This Er has its usual valence at a charge of −1, so at −3 and −4 the last electrons may be trapped on the host's atoms beside it."], "on DD-RSH-CAM": ["Our DFT code then relaxed the perfect cell and 14 of the defect's structures in DD-RSH-CAM, on the same lattice. The perfect cell's atoms moved by up to 0.05 Å, which gained 0.36 eV, and the defect's structures were given the same moves beforehand. The valence-band top and the gap of 7.46 eV are DD-RSH-CAM's by our DFT code for the crystal's own cell, whose atoms were relaxed likewise, but on a k-mesh and with its symmetry kept. That widened the gap by 0.04 eV. DD-RSH-CAM's share of exact exchange falls from 100% at short range to 30% at long range, which is the inverse of the crystal's electronic permittivity, and is half way between at 0.4 Å.", "The study in r²SCAN has these doubts. At a charge of −4 the last electron lies on the host, is repelled by the defect, and is bound by less than the conduction-band bottom moves from r²SCAN to HSE06, so that charge isn't counted. At a charge of −3 a lower form was found that couldn't be counted, so its energy and levels aren't settled. A form at a charge of −3, which couldn't be counted, may leave −2 unstable, so the energy and levels at −2 aren't settled. Whether a charge more negative than −3 is stable isn't known, since that turns on an energy that this method can't give. But for a further hole, the hybrid started only from its structures and what those became in the other hybrid, so a level beside a charge of −2 and −3 isn't settled here either.", "A charge of −4 or −5 isn't counted, since in r²SCAN the last carrier at −4 lies on the host, and is repelled by the defect.", "At each structure's end our DFT code searched for a lower electronic state, with the net spin free. The atoms were held in that search, so it can miss a state that is lower only once they have moved. At a charge of +1 the state that counts is that search's, with opposed moments and no net spin, and lies 0.03 eV below the state with two unpaired electrons from which the search began, which is part of its gain on relaxing.", "At a charge of +3 the defect was also relaxed from the structure and spin that it first had in HSE06, which gave no clearly lower state that it holds tightly. At a charge of 0 the defect was also relaxed from the structure and spin that it first had in HSE06, which gave no clearly lower state that it holds tightly. At a charge of −4 the defect was also relaxed from the structure and spin that it first had in HSE06, which gave no clearly lower state that it holds tightly. At a charge of +1 the defect was also relaxed from this hybrid's state at a charge of 0, with a further hole put on another N nearby, which gave the state that counts, whose gain on relaxing is from there. It takes the larger supercell's change at 0, whatever is said of its own charge.", "With r²SCAN, VASP also relaxed the states that are stable or nearly so in a larger supercell, of 168 atoms whose images lie 13.9 Å apart, and corrected them likewise. That changed their energies by +0.13 eV at +3, +0.02 eV at +2, −0.01 eV at +1, +0.01 eV at 0, +0.08 eV at −1, +0.03 eV at −2, −0.03 eV at −3 and −0.14 eV at −4. DD-RSH-CAM wasn't run in that cell, and its energies at those charges are given the same changes. A still larger cell might move a level by up to as much again, either way. Any other charge takes the change of the nearest one that was repeated without a trapped carrier. Where its own hole is spread and not trapped, that state takes the change of the one without it.", "As the Fermi level rises through the gap, the defect's charge seems to go from +3 to +1, then 0, then −1, then −2, then −3, then −4, then −5. (+3/+1) lies 2.24 eV above the valence-band top and 5.22 eV below the conduction-band bottom. It takes more than one electron at once (negative U), and there the charge +2 lies 0.44 eV higher. (+1/0) lies 3.03 eV above the valence-band top and 4.43 eV below the conduction-band bottom. (0/−1) lies 3.74 eV above the valence-band top and 3.71 eV below the conduction-band bottom. (−1/−2) isn't settled, and came out 5.34 eV above the valence-band top and 2.12 eV below the conduction-band bottom. (−2/−3) isn't settled, and came out 6.18 eV above the valence-band top and 1.28 eV below the conduction-band bottom. (−3/−4) isn't settled, and came out 6.84 eV above the valence-band top and 0.62 eV below the conduction-band bottom. (−4/−5) isn't settled, and came out 7.38 eV above the valence-band top and 0.08 eV below the conduction-band bottom.", "Counting from the valence-band top, the study from r²SCAN's energies, in HSE06's gap of 5.8 eV, has (+3/+2) at 1.01 eV; (+2/+1) at 1.68 eV; (+1/0) at 1.72 eV; (0/−1) at 2.83 eV; (−1/−2) at 4.34 eV; (−2/−3) at 5.22 eV; (−3/−4) at 5.67 eV. That puts (+3/+2) 4.76 eV, (+2/+1) 4.09 eV, (+1/0) 4.05 eV, (0/−1) 2.94 eV, (−1/−2) 1.43 eV, (−2/−3) 0.56 eV and (−3/−4) 0.10 eV below HSE06's conduction-band bottom. Not all of that study's levels are settled.", "At a charge of −1, it has 2 N at 1.99 to 2.23 Å, where C had 2 N at 1.19 Å, and lies 1.8 Å off the site, and one N atom has moved 1.5 Å away from the defect's site. At a charge of 0, with one unpaired electron and 74% of the atoms' spin on one N, it has 2 N at 1.96 to 2.14 Å, where C had 2 N at 1.19 Å, and lies 1.7 Å off the site. At a charge of −2, with one unpaired electron and 57% of the atoms' spin on one C, it has 2 N at 2.02 to 2.24 Å, where C had 2 N at 1.19 Å, and lies 1.8 Å off the site, and one N atom has moved 1.5 Å away from the defect's site. At a charge of +1, it has 4 N at 2.12 to 2.57 Å, where C had 2 N at 1.19 Å, and lies 1.9 Å off the site. At a charge of −3, it has 4 N at 2.07 to 2.39 Å, where C had 2 N at 1.19 Å, and lies 1.8 Å off the site, and one N atom has moved 1.5 Å away from the defect's site.", "The defect's own relaxation in DD-RSH-CAM gained 0.28 eV at +3, 0.14 eV at +2, 0.31 eV at +1, 0.39 eV at 0, 0.23 eV at −1, 0.31 eV at −2, 0.25 eV at −3, 0.32 eV at −4 and 0.32 eV at −5.", "At a charge of −1 the defect can capture a hole from the valence-band top, which frees 3.74 eV. The atoms then rearrange, by 23.4 amu^½ Å in mass-weighted distance, and give 1.26 eV to phonons, so the emission peaks at 2.49 eV. Of that relaxation, 0.27 eV is the correction for the cell's size, mostly for the ions' polarisation beyond it. The motion and its forces are only those within the cell. An atom moves by 1.5 Å or more, even to the nearest copy of the final structure. Any error in DD-RSH-CAM's gap passes into these energies. So this capture's relaxation probably includes a step from one well to another, which one pair of parabolas doesn't describe, and no phonon energy, Huang–Rhys factor, barrier or width is given. This isn't the light of a transition within Er's own d or f shells, which wasn't calculated. This hybrid's light, as it's calculated here, wasn't checked against measurement.", "The 4f electrons of Er are held in the core, so any band edge, level or trapping that they would bring is left out. At a charge of −3 the search's last stage found a form 1.1 eV lower in PBEsol. It isn't counted, since it moved atoms too far out for this cell, may have distorted the crystal as a whole, or didn't settle in r²SCAN, so such a state isn't ruled out, and the energy and levels at that charge may be off by as much. That near the conduction-band bottom, and at so high a charge, (−4/−5) may not lie in the gap at all, given the error of the correction for the cell's size. At a charge of −5 the correction for the cell's size is 6.1 eV. It takes the charge as a point, and hasn't been tested here at so high a charge, so what rests on that state is less sure than usual.", "The search can miss holes that are trapped on separate anions, and the hybrid was given a further start for them only where its notes say so, on one choice of atoms. So a state with several holes may lie lower than any here, by some tenths of an eV or more, which would move or add levels on the valence band's side.", "A further hole began with its spin parallel to the others. ", "This Er has its usual valence at a charge of −1, so at −3, −4 and −5 the last electrons may be trapped on the host's atoms beside it."]}, "run_times": ["HSE06 single point, with a search for lower states, in our DFT code, 2 runs (84 atoms): 104 to 262 s each on 8 vCPUs (AMD EPYC).", "HSE06 relaxation, with a search for lower states, in our DFT code, 17 runs (84 atoms): 236 to 3,706 s each on 8 vCPUs (AMD EPYC, Intel Xeon).", "HSE06 band edges of the host in our DFT code (14 atoms): 15 s on 16 vCPUs (AMD EPYC).", "HSE06 relaxation of the host's own cell in our DFT code (14 atoms): 46 s on 8 vCPUs (Intel Xeon).", "HSE06 band edges of the host in our DFT code (14 atoms): 40 s on 8 vCPUs (AMD EPYC).", "DD-RSH-CAM single point, with a search for lower states, in our DFT code, 2 runs (84 atoms): 283 to 753 s each on 8 vCPUs (AMD EPYC).", "DD-RSH-CAM relaxation, with a search for lower states, in our DFT code, 17 runs (84 atoms): 471 to 4,256 s each on 8 vCPUs (AMD EPYC, Intel Xeon).", "DD-RSH-CAM band edges of the host in our DFT code (14 atoms): 22 s on 16 vCPUs (AMD EPYC).", "DD-RSH-CAM relaxation of the host's own cell in our DFT code (14 atoms): 86 s on 8 vCPUs (AMD EPYC).", "DD-RSH-CAM band edges of the host in our DFT code (14 atoms): 120 s on 8 vCPUs (Intel Xeon).", "HSE06 single point of a reference in our DFT code, 2 runs (2 to 4 atoms): 26 to 49 s each on 8 vCPUs (AMD EPYC).", "r²SCAN single point, with a search for lower states, in our DFT code, 9 runs (84 atoms): 35 to 163 s each on 8 vCPUs (AMD EPYC, Intel Xeon).", "r²SCAN single point of a reference in our DFT code, 2 runs (2 to 4 atoms): 4 to 5 s each on 8 vCPUs (AMD EPYC).", "G₀W₀ of the host in our DFT code (14 atoms): 20 s on 16 vCPUs (Intel Xeon).", "G₀W₀ of a doped supercell in our DFT code, 4 runs (84 atoms): 49 to 143 s each on 16 vCPUs (AMD EPYC)."]}